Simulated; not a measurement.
{"formula": "BaAg6In4", "space_group": "P-6", "property": "orbital make-up of the electronic states", "method": {"name": "r²SCAN, with Löwdin's projections of the states", "program": "our DFT code", "known_error": "In our tests on 61 crystals, our DFT code and VASP agreed within 0.05 eV on a centre and 1 point on a share nine times in ten, but another choice of orbitals often changes a share by 10 to 60% of itself, and typically moves a centre by 0.1 eV, or by 0.3 for an early metal's d and 0.7 for a metal's p."}, "notes": ["Our DFT code projects the states on free atoms' orbitals, made orthogonal by Löwdin's method, and our own script averages over energy, so counts and shares are approximate.", "A shell's centre is the mean energy of the middle 80% of its filled states, over all its element's atoms, and its marks are the means around their 10% and 90% points. Its count includes its share of the bonds, so a formally empty shell has one too.", "Energies are from the Fermi level, and states are counted down to −12 eV, or −17 for Ba 5p, In 5s and In 5p. A shell may have gaps between its marks, so its centre is a mean and needn't be a level. Weight in a distant band can pull a mark far out, and the centre too.", "Densities of states are of both spins, and are converged to about 5%, except beside narrow peaks and in dips. Those at the Fermi level are averaged over about 0.1 eV, so beside a steep edge they take in its tail.", "The rest of the states lies in shells that aren't named, such as most elements' outer s, or in no orbital, as between the atoms. Most metals' empty p shells aren't projected on, so their neighbours' counts and shares take in part of that weight.", "The empty d shell of Ba is projected on for the shares, and not for the counts.", "The d shell of Ba is wide enough to take in part of the neighbours' states, so its weight at the Fermi level can be too high.", "These states are calculated without spin–orbit coupling, which would split Ba 5p and In 5p."], "structure": {"cell": {"a": 7.812, "c": 4.727}, "sites": [["Ba", "1a", 0, 0, 0], ["Ag", "3j", 0.4972, 0.0937, 0], ["Ag", "3k", 0.1417, 0.4242, 0.5], ["In", "1c", "1/3", "2/3", 0], ["In", "3k", 0.4006, 0.2674, 0.5]], "relaxed_in": "r²SCAN", "starting_structure": "a calculated one from the Alexandria database"}, "values": {"filled_shells": {"Ba 5p": {"electrons_per_atom": 6.0, "centre_eV": -13.83, "lower_mark_eV": -13.9, "upper_mark_eV": -13.6}, "Ag 4d": {"electrons_per_atom": 9.8, "centre_eV": -5.05, "lower_mark_eV": -5.9, "upper_mark_eV": -4.1}, "In 5s": {"electrons_per_atom": 1.4, "centre_eV": -5.44, "lower_mark_eV": -8.1, "upper_mark_eV": -1.3}, "In 5p": {"electrons_per_atom": 2.5, "centre_eV": -2.72, "lower_mark_eV": -6.5, "upper_mark_eV": -0.4}}, "states_at_the_fermi_level_per_eV_per_atom": 0.46, "mean_states_per_eV_per_atom_in_ranges_from_the_fermi_level": {"−1.5 to 0 eV": 0.38, "−0.3 to 0 eV": 0.43, "0 to 0.3 eV": 0.39, "0 to 1.5 eV": 0.32}, "shares_at_the_fermi_level_percent": {"In 5p": 51, "Ba 5d": 18, "Ag 4d": 7, "In 5s": 7, "the rest": 16}, "states_at_the_fermi_level_per_eV_per_atom_of_its_element": {"Ba 5d": 0.91, "Ag 4d": 0.062, "In 5s": 0.094, "In 5p": 0.65}}, "ground_state": {"method": "r²SCAN", "program": "our DFT code", "energy_above_hull_meV_per_atom": 45, "magnetic_order": "none"}, "notes_on_the_results": {"notes": ["Within 1.5 eV of the Fermi level the density of states, per eV and atom and averaged over about 0.1 eV, is highest (0.47) at −0.05 eV. Within 1.5 eV of the Fermi level it is lowest (0.24) at +1.35 eV."]}, "run_times": {"this_property": ["Our DFT code, r²SCAN single point with density of states, 2 runs (11 atoms, 288 k-points, 1,400-point k-mesh for the density of states): 53 to 55 s each on 16 vCPUs (AMD EPYC).", "Of these, the runs added for the analysis of the shells (methods run: r²SCAN) used 14 vCPU-minutes.", "Of these, the runs added for the analysis of the Fermi level (methods run: r²SCAN) used 15 vCPU-minutes.", "A calculation may also rest on runs that weren't added for it."]}}